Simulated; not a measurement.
{"formula": "MgCoO2", "space_group": "P2_1/m", "property": "lattice thermal conductivity", "of": {"temperature_K": 300}, "method": {"name": "the phonons' Boltzmann equation with three-phonon, four-phonon and isotope scattering but none by spins, and wave-like tunnelling between branches, on forces from r²SCAN+U", "program": "The DFT code, phono3py 4.13 and FourPhonon 1.3, with our own scripts for the force constants", "known_error": "In our test of r²SCAN near 300 K on 44 crystals that are bonded in three dimensions, it lay typically 13% above single crystals' measured values and 50% above polycrystals', and one in ten was off by a factor of 2. None of those was a metal or a magnet, or held hydrogen."}, "notes": ["The conductivity is a mean over directions, for the perfect lattice as it is at 0 K, whether or not that survives to this temperature.", "The force constants were fitted to the forces in 46 randomly displaced supercells, with Born charges found by perturbation theory with PBEsol+U, on the crystal as relaxed in that, with a U of 3.32 eV on Co.", "The forces are those of the antiferromagnetic state that was calculated, at 0 K. Heat that the spins carry is left out, and so is their scattering of phonons. That scattering would lower the lattice's part, above all where the spins are disordered. In our test at 300 K, MnF₂, MnO and MnTe, and NiO and Fe₂O₃ with a U, came out at 0.7 to 1.4 times their measured conductivities, but Cr₂O₃ at 3.4 times.", "The strongest bonds set the cubic forces' share, which says little of a loosely held atom.", "The carriers' medians are weighted by the heat that each mode carries, and that of the free path needn't be the product of the other two. These medians follow whichever modes still carry the heat, so more scattering can raise them.", "Branches are counted from the lowest at each wavevector.", "The phonons' mesh has 525 wavevectors, and a listed mode's share of the heat is that of all its equivalent wavevectors together. The modes nearest Γ also stand for the longer waves that the mesh misses, so their shares, and those of the lowest frequencies, depend on the mesh.", "Tunnelling between branches is in the conductivity, and is left out of the shares of the heat and of the medians.", "This cell is nearly made up of copies of a smaller one, whose branches it folds together, so tunnelling's share isn't settled. In our test, on structures that a learned potential relaxed and with its forces, practically pure MgO, Si and AlN in cells of 16 to 64 atoms got 11 to 25% less conductivity than in their own cells, and up to 22% of it counted as tunnelling, against under 1%.", "The crystal is taken as perfectly ordered, and any mixing of its elements on one kind of site, as in a solid solution, would usually lower the conductivity, and greatly if their masses differ widely.", "An element's sites are numbered in the order in which the structure lists them.", "The heat capacity and the diffusivity too are the vibrations' alone.", "Wavevectors q are in the reciprocal axes of the conventional cell.", "The remaining notes are on the crystal's structure and ground state.", "In our tests on oxides, the gap in r²SCAN with a U missed measured ones by 0.5 eV on average, and was about as often too wide as too narrow.", "r²SCAN+U can choose the wrong magnetic order, or give one to a crystal that really has none."], "values": {"conductivity_W_per_m_K": 14, "conductivity_by_axis_W_per_m_K": {"a": 13, "b": 18, "c": 13}, "principal_conductivities_W_per_m_K": [12, 13, 18], "isotopically_pure_conductivity_W_per_m_K": 15, "conductivity_in_100_nm_grains_W_per_m_K": 8.6, "conductivity_by_axis_within_one_100_nm_grain_W_per_m_K": {"a": 7.3, "b": 11, "c": 8.1}, "frequency_below_which_heat_is_carried_in_100_nm_grains_cm-1": {"50%": 130, "90%": 363}, "percent_of_heat_by_the_lowest_three_branches_in_100_nm_grains": 58, "lattice_thermal_diffusivity_mm2_per_s": 4.2, "isochoric_heat_capacity_MJ_per_m3_K": 3.43, "heat_carriers": {"median_free_path_nm": 60, "median_speed_km_per_s": 4.3, "median_lifetime_ps": 13, "percent_of_heat_capacity_that_carries_half_the_heat": 0.58}, "frequency_below_which_heat_is_carried_cm-1": {"50%": 92, "90%": 299}, "percent_of_heat_by_frequency_cm-1": {"0 to 50": 13, "50 to 100": 42, "100 to 150": 20, "150 to 200": 7, "200 to 250": 3, "250 to 300": 4, "300 to 350": 3, "350 to 400": 3, "over 400": 4}, "percent_of_heat_by_branch": {"1": 15, "2": 38, "3": 21, "4": 3, "5": 2, "6": 1, "7 to 48": 19}, "modes_that_carry_the_most_heat": [{"branch": 2, "at": "q = (0, 1/15, 0)", "equivalent_wavevectors": 2, "frequency_cm-1": 35, "speed_km_per_s": 4.7, "lifetime_ps": 200, "percent_of_heat": 5.9}, {"branch": 2, "at": "q = (0, 1/15, 1/5)", "equivalent_wavevectors": 4, "frequency_cm-1": 58, "speed_km_per_s": 4.6, "lifetime_ps": 60, "percent_of_heat": 3.2}, {"branch": 3, "at": "q = (1/7, 0, 0)", "equivalent_wavevectors": 2, "frequency_cm-1": 56, "speed_km_per_s": 8.0, "lifetime_ps": 36, "percent_of_heat": 2.6}, {"branch": 2, "at": "q = (2/7, 1/15, 0)", "equivalent_wavevectors": 4, "frequency_cm-1": 73, "speed_km_per_s": 4.5, "lifetime_ps": 66, "percent_of_heat": 2.5}, {"branch": 3, "at": "q = (1/7, 1/15, 0)", "equivalent_wavevectors": 4, "frequency_cm-1": 80, "speed_km_per_s": 7.6, "lifetime_ps": 19, "percent_of_heat": 2.5}, {"branch": 3, "at": "q = (0, 1/15, 0)", "equivalent_wavevectors": 2, "frequency_cm-1": 58, "speed_km_per_s": 7.6, "lifetime_ps": 31, "percent_of_heat": 2.3}, {"branch": 1, "at": "q = (1/7, 1/15, −1/5)", "equivalent_wavevectors": 4, "frequency_cm-1": 56, "speed_km_per_s": 4.4, "lifetime_ps": 46, "percent_of_heat": 2.2}, {"branch": 2, "at": "q = (1/7, 1/15, 0)", "equivalent_wavevectors": 4, "frequency_cm-1": 46, "speed_km_per_s": 4.5, "lifetime_ps": 45, "percent_of_heat": 2.1}], "heat_capacity_weighted_anharmonic_linewidth_percent_of_frequency": 1.4, "cubic_forces_at_classical_thermal_displacements_percent_of_harmonic": 15, "four_phonon_percent_of_heat_carrying_phonons_scattering": 5, "tunnelling_percent_of_conductivity": null}, "structure": {"cell": {"a": 7.312, "b": 2.997, "c": 7.345, "beta": 109.43}, "sites": [["Mg", "2e", 0.0616, 0.25, 0.1891], ["Mg", "2e", 0.8117, 0.25, 0.4344], ["Co", "2e", 0.3124, 0.25, 0.94], ["Co", "2e", 0.5637, 0.25, 0.6857], ["O", "2e", 0.0603, 0.25, 0.685], ["O", "2e", 0.3072, 0.25, 0.439], ["O", "2e", 0.5646, 0.25, 0.1895], ["O", "2e", 0.8178, 0.25, 0.936]], "relaxed_in": "r²SCAN+U (U = 2.3 eV on Co)", "starting_structure": "a calculated one from the Materials Project"}, "ground_state": {"method": "r²SCAN+U", "program": "dft", "energy_above_hull_meV_per_atom": 4, "magnetic_order": "antiferromagnetic"}, "notes_on_the_results": {"notes": ["The direction of the lowest principal value lies 16° from the normal to b and c.", "The conductivity would be 5% higher without four-phonon scattering, and unchanged in the relaxation-time approximation.", "Our own correction for the longest sound waves, which phono3py's mesh samples poorly, gives 14% of the conductivity.", "The grains' walls are taken to scatter every phonon. The conductivity in grains includes 0.75 W/(m K) of tunnelling, which was calculated again with the walls' scattering added to the modes' widths. The values by axis within one grain include tunnelling.", "Tunnelling isn't calculated again for the mean values without four-phonon scattering and with one isotope of each element, but is held at 0.75 W/(m K).", "By the fitted force constants, the lowest optical mode at Γ is 163 cm⁻¹, moving the atoms mostly along b, with 85% of its kinetic energy on Co (47% on Co2 and 38% on Co1) and 12% on O (10% on O3); and the lowest mode of the waves that double the cell, at q = (0, 0, 1/2), is 101 cm⁻¹, moving the atoms mostly along b, with 70% of its kinetic energy on Co (52% on Co1 and 17% on Co2) and 21% on O. A mode can be low because its atoms are heavy, so these shares needn't show which atom is held most loosely.", "A separate calculation of its harmonic spectrum, by frozen waves, found no imaginary mode at its own wavevectors."]}, "run_times": {"this_property": ["Drawing of randomly displaced supercells: 3 s on 4 vCPUs (AMD EPYC).", "r²SCAN+U single point, 24 runs (spin-polarised): from 94 s (128 atoms, 2 k-points) to 24 min (96 atoms, 12 k-points) on 4 vCPUs, summing to 2.4 h.", "r²SCAN+U single point, 21 runs (spin-polarised): from 33 s (96 atoms, 4 k-points) to 5.5 min (160 atoms, 2×2×2 k-mesh) on 16 vCPUs, summing to 39 min.", "r²SCAN+U single point, 5 runs (4 k-points, spin-polarised): from 5 s (128 atoms) to 6 s (160 atoms) on one H100 GPU, summing to 29 s.", "PBEsol+U single point, 3 runs (32 atoms, spin-polarised): from 25 s (36 k-points) to 4.8 min (140 k-points) on 4 vCPUs, summing to 5.7 min.", "PBEsol+U search for the lowest filling of the orbitals (32 atoms, 10 k-points, spin-polarised, light settings): 62 s on 4 vCPUs (Intel Xeon 6975P-C).", "PBEsol+U relaxation (32 atoms, 36 k-points, spin-polarised, 6 steps): 16 s on 16 vCPUs (Intel Xeon).", "PBEsol+U single point with band energies (32 atoms, 140 k-points, bands at 82 k-points, spin-polarised): 73 s on 4 vCPUs (Intel Xeon 6975P-C).", "PBEsol+U single point with band energies (32 atoms, 140 k-points, bands at 33 k-points, spin-polarised): 4 s on one H100 GPU.", "PBEsol+U DFPT permittivity and Born charges with their ground state (32 atoms, 60 k-points, 240-point k-mesh for the field's response in a reduced basis, spin-polarised): 5.3 min on 32 vCPUs (AMD EPYC).", "phono3py and FourPhonon, phonon Boltzmann transport with three-phonon scattering and randomly sampled four-phonon processes, after a fit of force constants to given forces (16 atoms, 525 three-phonon q-points): 17 min on 16 vCPUs (AMD EPYC).", "Together these used 28 vCPU-hours and 33 s of an H100."]}}